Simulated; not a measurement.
{"formula": "CsBa2Ta3O10", "space_group": "P4/mmm", "property": "point defect", "of": {"defect": "Cs on Ba's site"}, "method": {"name": "HSE06 supercell at one k-point, with the atoms held where r²SCAN left them after a search in PBEsol, and corrected for its size", "program": "VASP 6.6.1, with our DFT code for the band gap and the permittivities, and pydefect 0.10.1 for the correction", "known_error": "This sort of defect wasn't checked systematically, but donors' levels deeper than 0.1 eV were 0.3 eV from measured ones on average, and anion vacancies' 0.5 eV; it binds localised holes less deeply than our study in r²SCAN, by up to 2 eV in the widest gaps."}, "notes": ["Charges from +1 to −1 were calculated, in a supercell of 128 atoms whose images lie 11.2 Å apart. There, at one mean-value k-point, away from Γ, VASP relaxed ten defect structures with PBEsol, and then, with r²SCAN, the best at each charge that the defect held. A relaxation stops, often at its first step in the second functional, once it is predicted to gain under 4 meV more in the first or 8 meV in the second, and that gain is counted. One that runs out of steps may have up to 50 meV left. The size correction (after Kumagai and Oba) uses a static permittivity of 15 to 35 by axis.", "Only the nearest neighbours are listed, so longer bonds may be left out.", "In such a compound of Ta, HSE06's gap may be too wide as well as too narrow, and the levels' depths err with it.", "The remaining notes are on the crystal's structure and ground state.", "The gap in r²SCAN is typically 20 to 30% too narrow, by our tests."], "structure": {"cell": {"a": 3.963, "c": 15.901}, "sites": [["Cs", "1a", 0, 0, 0], ["Ba", "2g", 0, 0, 0.3566], ["Ta", "1d", 0.5, 0.5, 0.5], ["Ta", "2h", 0.5, 0.5, 0.2109], ["O", "2e", 0, 0.5, 0.5], ["O", "2h", 0.5, 0.5, 0.1001], ["O", "2h", 0.5, 0.5, 0.376], ["O", "4i", 0, 0.5, 0.2357]], "relaxed_in": "r²SCAN", "starting_structure": "a calculated one, made by putting other elements into a structure from the Materials Project or the Crystallography Open Database and relaxing it with the learned potential PET-OMat"}, "values": {"host_band_gap_eV": 3.38, "stable_charges": [0, -1], "further_charges_may_be_stable": true, "transition_levels": [{"charges": "0/-1", "above_valence_band_eV": 0.5, "below_conduction_band_eV": 2.88}]}, "ground_state": {"method": "r²SCAN", "program": "our DFT code", "energy_above_hull_meV_per_atom": 0, "magnetic_order": "none"}, "notes_on_the_results": {"notes": ["VASP then ran HSE06 on two of the defect's structures and on the perfect cell, with the atoms held. Those are the states that were stable in r²SCAN or might become so, and the hybrid hasn't tested any other charge. The valence-band top is the perfect cell's highest level, moved by r²SCAN's step from its k-point to the true top, and the gap of 3.4 eV is HSE06's by our DFT code. These values leave out spin–orbit coupling, which hardly changes the ground state's gap.", "As the Fermi level rises through the gap, the defect's charge goes from 0 to −1. (0/−1) lies 0.50 eV above the valence-band top and 2.88 eV below the conduction-band bottom. No positive state was found to be stable in the gap (but no starting structure put a second hole into the first one's distortion).", "Counting from the valence-band top, the study from r²SCAN's energies, in the same gap, has (0/−1) at 0.71 eV. That study's energy at a charge of 0 isn't plain r²SCAN's, whose self-interaction tends to spread a carrier. The trapped hole's energy is taken from its orbital, as calculated in the same structure without that carrier.", "At a charge of −1, it has 12 O at 2.91 to 3.08 Å, where Ba had 12 O at 2.76 to 3.02 Å. At a charge of 0, with one unpaired electron and 77% of the atoms' spin on one O, it has 12 O at 2.78 to 3.11 Å, where Ba had 12 O at 2.76 to 3.02 Å.", "With self-interaction taken out, the study in r²SCAN traps a hole 0.71 eV from the valence-band top, at a charge of 0. Methods can differ by half an eV or more on such a carrier, even on one structure."]}, "run_times": {"this_property": ["Our DFT code, HSE06 single point with band energies (16 atoms, 36 k-points, bands at 3 k-points): 77 s on 16 vCPUs (Intel Xeon).", "Our DFT code, r²SCAN single point with band energies (16 atoms, 98 k-points, bands at 4 k-points): 19 s on 4 vCPUs (Intel Xeon).", "Our DFT code, r²SCAN DFPT Γ-point phonons, permittivity and Born charges with their ground state (16 atoms, 64 k-points, further k-points of its own for the field's response): 50 s on 16 vCPUs (Intel Xeon).", "pydefect, finite-size charge corrections, 18 runs: 2 to 5 s each on 4 vCPUs, summing to 64 s.", "Its runs, timed or not, include those on the perfect crystal, and the semilocal search for the defect's structures."]}}